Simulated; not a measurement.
{"formula": "Au(SeO3)Cl", "space_group": "P-1", "property": "point defect", "of": {"defect": "interstitial Cl"}, "method": {"name": "HSE06 supercell at one k-point, with the atoms held where r²SCAN+rVV10 left them after a search in PBEsol, and corrected for its size", "program": "VASP 6.6.1, with our DFT code for the band gap and the permittivities, and pydefect 0.10.1 for the correction"}, "notes": ["Charges from +1 to −1 were calculated, in a supercell of 72 atoms whose images lie 10.8 Å apart. There, at one mean-value k-point, away from Γ, VASP relaxed twelve defect structures with PBEsol, and then, with r²SCAN+rVV10, the best at each charge that the defect held. A relaxation stops, often at its first step in the second functional, once it is predicted to gain under 4 meV more in the first or 8 meV in the second, and that gain is counted. One that runs out of steps may have up to 50 meV left. The size correction (after Kumagai and Oba) uses a static permittivity of 4.0 to 8.3 by axis.", "VASP then ran HSE06 on four of the defect's structures and on the perfect cell, with the atoms held. Those are the states that were stable in r²SCAN or might become so, and the hybrid hasn't tested any other charge. The valence-band top is the perfect cell's highest level, moved by r²SCAN's step from its k-point to the true top, and the gap of 2.8 eV is HSE06's by our DFT code. These values leave out spin–orbit coupling, which hardly changes the ground state's gap.", "Each charge's spin was chosen at a k-point that splits degenerate levels, and in PBEsol unless another came close there, so a higher one may be the true one. Only its likeliest places were calculated, so a lower one may have been missed. Only the nearest neighbours are listed, so longer bonds may be left out.", "The remaining notes are on the crystal's structure and ground state.", "In our tests on compounds of Rh, Ir, Pd, Pt or Au with oxygen or a halogen, the gap in r²SCAN+rVV10 was typically 30 to 50% narrower than HSE06's, which may itself be too wide."], "caution": "Some of these results are doubtful; see the notes after them.", "values": {"host_band_gap_eV": 2.75, "stable_charges": [1, 0, -1], "transition_levels": [{"charges": "+1/0", "above_valence_band_eV": 1.9, "below_conduction_band_eV": 0.86}, {"charges": "0/-1", "above_valence_band_eV": 2.37, "below_conduction_band_eV": 0.39}]}, "structure": {"cell": {"a": 4.171, "b": 9.725, "c": 10.543, "alpha": 80.25, "beta": 87.65, "gamma": 86.92}, "sites": [["Au", "1a", 0, 0, 0], ["Au", "1b", 0, 0, 0.5], ["Au", "2i", 0.003, 0.5801, 0.1864], ["Se", "2i", 0.2212, 0.7134, 0.8982], ["Se", "2i", 0.3072, 0.1337, 0.7263], ["Cl", "2i", 0.2719, 0.1992, 0.432], ["Cl", "2i", 0.357, 0.497, 0.654], ["O", "2i", 0.0288, 0.7628, 0.2457], ["O", "2i", 0.0864, 0.0043, 0.6831], ["O", "2i", 0.0695, 0.3982, 0.1261], ["O", "2i", 0.0886, 0.1706, 0.0699], ["O", "2i", 0.3447, 0.6468, 0.0502], ["O", "2i", 0.3766, 0.0459, 0.8788]], "relaxed_in": "r²SCAN+rVV10", "starting_structure": "a measured one from the Crystallography Open Database"}, "ground_state": {"method": "r²SCAN+rVV10", "program": "our DFT code", "energy_above_hull_meV_per_atom": 0, "magnetic_order": "none"}, "notes_on_the_results": {"notes": ["As the Fermi level rises through the gap, the defect's charge goes from +1 to 0, then −1. (+1/0) lies 1.90 eV above the valence-band top and 0.86 eV below the conduction-band bottom. (0/−1) lies 2.37 eV above the valence-band top and 0.39 eV below the conduction-band bottom.", "Counting from the valence-band top, the study from r²SCAN+rVV10's energies, in the same gap, has (+1/0) at 1.80 eV; (0/−1) unsettled at 2.24 eV. That study's energy at a charge of 0 isn't plain r²SCAN's, whose self-interaction tends to spread a carrier. The trapped electron's energy is taken from its orbital, as calculated in the same structure without that carrier. Not all of that study's levels are settled.", "At a charge of −1, it has 2 Au at 2.74 Å, 2 Se at 2.93 to 2.96 Å, 2 O at 3.10 Å and 2 Cl at 3.31 Å, and 2 Cl atoms have moved 1.6 Å away from it. At a charge of 0, with one unpaired electron and 54% of the atoms' spin on one Au, it has 2 Cl at 2.13 to 2.46 Å. At a charge of +1, it has 2 Cl at 2.29 Å.", "At a charge of 0, HSE06 leaves a force of 0.8 eV/Å, net of any in the perfect cell, on an atom, so that state might gain up to some tenths of an eV by relaxing. With self-interaction taken out, the study in r²SCAN traps an electron 0.95 eV from the conduction-band bottom, at a charge of 0. Methods can differ by half an eV or more on such a carrier, even on one structure.", "HSE06 often makes so wide a gap too narrow, by a few tenths of an eV or, in the widest, by over 2 eV, so levels may lie further from one edge or both than is given, and one just inside the true gap may be missed."], "on_the_method": {"known_error": "This sort of defect wasn't checked systematically, but donors' levels deeper than 0.1 eV were 0.3 eV from measured ones on average, and anion vacancies' 0.5 eV."}}, "run_times": {"this_property": ["Our DFT code, r²SCAN single point (24 atoms, 24 k-points): 25 s on 4 vCPUs (AMD EPYC).", "Our DFT code, r²SCAN single point (24 atoms, 96 k-points): 20 s on 16 vCPUs (AMD EPYC).", "Our DFT code, r²SCAN single point with band energies, 3 runs (24 atoms, 24 k-points): from 13 s (bands at 30 k-points) to 21 s (bands at 109 k-points) on 16 vCPUs (AMD EPYC), summing to 54 s.", "Our DFT code, HSE06 single point with band energies (24 atoms, 24 k-points, bands at 1 k-point): 4.6 min on 16 vCPUs (Intel Xeon).", "Our DFT code, r²SCAN single point with band energies (24 atoms, 56 k-points, bands at 4 k-points): 14 s on 16 vCPUs (Intel Xeon).", "Our DFT code, r²SCAN DFPT Γ-point phonons, permittivity and Born charges with their ground state (24 atoms, 40 k-points, further k-points of its own for the field's response): 4.0 min on 16 vCPUs (Intel Xeon).", "pydefect, finite-size charge corrections, 17 runs: 2 to 4 s each on 4 vCPUs, summing to 48 s.", "Its runs, timed or not, include those on the perfect crystal, and the semilocal search for the defect's structures."]}}